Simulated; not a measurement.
{"formula": "La6IrO12", "space_group": "R-3", "property": "effective masses", "method": {"name": "r²SCAN without spin–orbit coupling or phonons, as the bare bands' conductivity masses, averaged over each edge's carriers at 300 K", "program": "The DFT code and BoltzTraP2 26.3.1"}, "notes": ["A carrier's mass is the harmonic mean over directions.", "The distance to the next band is the least at one k-point, among the states within 0.1 eV of the edge.", "Spin–orbit coupling on its heavy atoms can change the masses markedly.", "The moments are held in their order, which a real crystal may have lost at 300 K. Another order, even of nearly the same energy, can halve or double a heavy mass.", "The remaining notes are on the crystal's structure and ground state.", "With spin–orbit coupling a gap in r²SCAN is usually too narrow, so it needn't be nearer the real one than the gap without.", "The magnetic orders were compared without spin–orbit coupling, which is strong on Ir, and can change which is lowest.", "r²SCAN can choose the wrong magnetic order, or give one to a crystal that really has none."], "caution": "Some of these results are doubtful; see the notes after them.", "values": {"electron_mass_mₑ": 37, "electron_masses_by_direction_mₑ": {"in the ab plane": 47, "along c": 26}, "electron_density_of_states_mass_mₑ": 16, "effective_density_of_conduction_states_at_300_K_per_cm3": 1.6e+21, "distance_to_the_next_conduction_band_of_its_spin_eV": 0.0, "hole_mass_mₑ": 17, "hole_masses_by_direction_mₑ": {"in the ab plane": 14, "along c": 27}, "hole_density_of_states_mass_mₑ": 16, "effective_density_of_valence_states_at_300_K_per_cm3": 1.6e+21, "distance_to_the_next_valence_band_of_its_spin_eV": 0.0}, "structure": {"cell": {"a": 10.309, "c": 9.925}, "sites": [["La", "18f", 0.0478, 0.2556, 0.6489], ["Ir", "3a", 0, 0, 0], ["O", "18f", 0.0375, 0.2279, 0.405], ["O", "18f", 0.042, 0.1771, 0.8941]], "relaxed_in": "r²SCAN", "starting_structure": "a calculated one from the Alexandria database"}, "ground_state": {"method": "r²SCAN", "program": "dft", "energy_above_hull_meV_per_atom": 0, "magnetic_order": "antiferromagnetic"}, "notes_on_the_results": {"notes": ["The gap of these bands, 1.21 eV, is well under HSE06's, 2.34, so their edges may be other states than the real ones, or have other shapes.", "The magnetic cell is twice as large as the crystal's primitive cell. That folds the bands, so the next band can be the same one, brought from another wavevector.", "The remaining notes are on the crystal's structure and ground state.", "The ground state's band edges weren't searched for again with spin–orbit coupling, so its gap with that may be too wide.", "Without a U, the gap in r²SCAN of a compound with moments on an open d shell can be several times too narrow."], "on_the_method": {"known_error": "We have no test on magnets or on bands as narrow as its electrons' and holes', whose masses depend strongly on the functional, and whose real carriers often hop as small polarons."}}, "run_times": {"this_property": ["r²SCAN single point with band energies, 7 runs (38 atoms, 81 k-points, spin-polarised): from 25 s (bands at 16 k-points) to 3.9 min (bands at 160 k-points) on 16 vCPUs, summing to 13 min.", "BoltzTraP2, band interpolation and Boltzmann transport (38 atoms, 20 bands, 124 irreducible k-points): 5 s on 4 vCPUs (AMD EPYC).", "Together these used 3.5 vCPU-hours."]}}